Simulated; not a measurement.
{"formula": "LiBC2O4F2·2H2O", "space_group": "P2_1/c", "property": "electric field gradients and quadrupole couplings", "method": {"name": "r²SCAN+rVV10", "program": "dft", "known_error": "In our tests on 74 crystals, 83 quadrupole couplings of various elements lay typically 10% from the measured ones, and within 25% four times in five, though small ones can be far off."}, "notes": ["The gradients are for atoms at rest. Vzz is the tensor's principal value of largest size. A coupling is the size of eQVzz/h, for the isotope's tabulated quadrupole moment Q (Stone, IAEA, INDC(NDS)-0833, 2021). A site's number counts its element's sites in the structure's order.", "Our tests had no ²H. Where water or a CH₃, NH₃ or NH₄ group turns, a measured coupling is an average, and can be far smaller.", "The remaining notes are on the crystal's structure and ground state.", "The gap in r²SCAN+rVV10 is typically 20 to 30% too narrow, by our tests."], "caution": "Some of these results are doubtful; see the notes after them.", "structure": {"cell": {"a": 9.473, "b": 12.531, "c": 5.291, "beta": 106.06}, "sites": [["Li", "4e", 0.2028, 0.2488, 0.472], ["H", "4e", 0.0993, 0.0932, 0.184], ["H", "4e", 0.2649, 0.0725, 0.2174], ["H", "4e", 0.3396, 0.0951, 0.7714], ["H", "4e", 0.4406, 0.1945, 0.8485], ["B", "4e", 0.3326, 0.6181, 0.9694], ["C", "4e", 0.0904, 0.6576, 0.9351], ["C", "4e", 0.1475, 0.5778, 0.1614], ["O", "4e", 0.0335, 0.1923, 0.6344], ["O", "4e", 0.079, 0.5434, 0.3055], ["O", "4e", 0.1969, 0.679, 0.8303], ["O", "4e", 0.1944, 0.1285, 0.2152], ["O", "4e", 0.2828, 0.5522, 0.1671], ["O", "4e", 0.3392, 0.1719, 0.7933], ["F", "4e", 0.3772, 0.5537, 0.7948], ["F", "4e", 0.4424, 0.686, 0.0995]], "relaxed_in": "r²SCAN+rVV10", "starting_structure": "a calculated one from the Materials Project"}, "values": {"sites": {"Li": {"Vzz_1e21_V_per_m2": -0.114, "asymmetry": 0.1, "isotope": "7Li", "quadrupole_coupling_size_MHz": 0.111, "highest_NQR_line_MHz": 0.055}, "H1": {"Vzz_1e21_V_per_m2": 3.62, "asymmetry": 0.13, "isotope": "2H", "quadrupole_coupling_size_MHz": 0.25, "highest_NQR_line_MHz": 0.196}, "H2": {"Vzz_1e21_V_per_m2": 4.05, "asymmetry": 0.11, "isotope": "2H", "quadrupole_coupling_size_MHz": 0.28, "highest_NQR_line_MHz": 0.217}, "H3": {"Vzz_1e21_V_per_m2": 3.97, "asymmetry": 0.12, "isotope": "2H", "quadrupole_coupling_size_MHz": 0.274, "highest_NQR_line_MHz": 0.214}, "H4": {"Vzz_1e21_V_per_m2": 4.11, "asymmetry": 0.11, "isotope": "2H", "quadrupole_coupling_size_MHz": 0.284, "highest_NQR_line_MHz": 0.221}, "B": {"Vzz_1e21_V_per_m2": 0.47, "asymmetry": 0.04, "Vzz_axis": "at 88° to its shortest bond (to F)", "isotope": "11B", "quadrupole_coupling_size_MHz": 0.464, "highest_NQR_line_MHz": 0.232}, "C1": {"Vzz_1e21_V_per_m2": 3.48, "asymmetry": 0.71}, "C2": {"Vzz_1e21_V_per_m2": 3.44, "asymmetry": 0.78}, "O1": {"Vzz_1e21_V_per_m2": -14.4, "asymmetry": 0.13, "isotope": "17O", "quadrupole_coupling_size_MHz": 8.91, "highest_NQR_line_MHz": 2.67}, "O2": {"Vzz_1e21_V_per_m2": -14.5, "asymmetry": 0.02, "isotope": "17O", "quadrupole_coupling_size_MHz": 8.96, "highest_NQR_line_MHz": 2.69}, "O3": {"Vzz_1e21_V_per_m2": 11.0, "asymmetry": 0.15, "isotope": "17O", "quadrupole_coupling_size_MHz": 6.78, "highest_NQR_line_MHz": 2.03}, "O4": {"Vzz_1e21_V_per_m2": -14.3, "asymmetry": 0.8, "isotope": "17O", "quadrupole_coupling_size_MHz": 8.87, "highest_NQR_line_MHz": 2.42}, "O5": {"Vzz_1e21_V_per_m2": 10.9, "asymmetry": 0.19, "isotope": "17O", "quadrupole_coupling_size_MHz": 6.72, "highest_NQR_line_MHz": 2.0}, "O6": {"Vzz_1e21_V_per_m2": -14.7, "asymmetry": 0.77, "isotope": "17O", "quadrupole_coupling_size_MHz": 9.09, "highest_NQR_line_MHz": 2.5}, "F1": {"Vzz_1e21_V_per_m2": 14.6, "asymmetry": 0.13}, "F2": {"Vzz_1e21_V_per_m2": 15.2, "asymmetry": 0.07}}}, "ground_state": {"method": "r²SCAN+rVV10", "program": "dft", "energy_above_hull_meV_per_atom": 56, "magnetic_order": "none"}, "notes_on_the_results": {"notes": ["Among the atoms of B, Vzz lies along 2 different directions.", "By Löwdin's projections, B's p orbital along the axis of Vzz holds 0.55 electrons, and the two across it 0.52 each on average. These counts move charge from anions to cations, so they compare only between sites with like neighbours, and to about 0.03 electron. In our tests an imbalance of under 0.2 electron followed the gradient poorly.", "Where the asymmetry is near 1, Vzz's sign and axis say little."]}, "run_times": {"this_property": ["r²SCAN+rVV10 single point with electric field gradients (64 atoms, 60 k-points): 23 s on 16 vCPUs (AMD EPYC).", "r²SCAN+rVV10 single point (64 atoms, 60 k-points): 36 s on 16 vCPUs (AMD EPYC).", "Together these used 16 vCPU-minutes."]}}